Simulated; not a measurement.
{"formula": "Y10FeAl3", "space_group": "P6_3/mmc", "property": "altermagnetism and spin splitting", "method": {"name": "r²SCAN", "program": "dft", "known_error": "Its classing of a given order agreed with a second analysis for all 137 antiferromagnets in our tests, so it is as sure as the calculated order and structure."}, "notes": ["In the calculated order, spins are opposed in half of the Fe–Fe pairs at 7.34 Å and in 2/3 at 9.57 Å. The real crystal's pattern can be another.", "The remaining notes are on the crystal's structure and ground state.", "r²SCAN puts the magnetic metals Cr, Fe and Co too low in energy beside many of their compounds, so one that has been made can seem unstable, most of all where that element is among its competing phases.", "r²SCAN can give a metal moments that are too large, or that the real one lacks, and can choose the wrong order."], "caution": "The crystal's structure or ground state is in some doubt; see the notes after the results.", "values": {"is_altermagnet": false, "largest_spin_moment_within_a_sphere_μB": 1.98}, "structure": {"cell": {"a": 9.57, "c": 9.675}, "sites": [["Y", "2a", 0, 0, 0], ["Y", "6h", 0.5406, 0.0812, 0.25], ["Y", "12k", 0.2083, 0.4166, 0.0619], ["Fe", "2c", "1/3", "2/3", 0.25], ["Al", "6h", 0.8883, 0.7766, 0.25]], "relaxed_in": "r²SCAN", "starting_structure": "a guess, made by putting other elements into another crystal's structure, and relaxing or resizing it with learned potentials"}, "ground_state": {"method": "r²SCAN", "program": "dft", "energy_above_hull_meV_per_atom": 32, "magnetic_order": "antiferromagnetic"}, "notes_on_the_results": {"notes": ["It isn't an altermagnet, since a translation takes one spin's atoms to the other's, which makes the two spins' bands the same at every k-point. None of the orders that were searched is one.", "The remaining notes are on the crystal's structure and ground state.", "In its magnetic order, a distortion shifts atoms by up to 0.02 Å, which is averaged out in the structure that is given."]}}